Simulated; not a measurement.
{"formula": "CdCl2", "space_group": "R-3m", "property": "the band gap in LAK, TASK, mTASK or HLE17, semilocal stand-ins for a hybrid", "method": {"name": "a meta-GGA made for gaps, starting from the crystal as relaxed in r²SCAN+rVV10", "program": "VASP 6.6.1", "settings": {"functional": "mTASK"}, "run_in": "mTASK", "in_general": "Each meta-GGA is self-consistent on the ground state's structure and magnetic order, without spin–orbit coupling. In our tests against measured gaps, mean errors for s–p semiconductors and wide-gap insulators were: TASK +0.1 and −0.5 eV, mTASK +0.4 and +0.5, LAK −0.2 and −2.4, HLE17 −0.3 and −1.7, and r²SCAN −0.6 and −2.5. All were low for oxides with empty d shells, and TASK averaged −0.7 in oxides and fluorides. VASP gives the levels, and our own scripts find the band edges. Any check in GPAW calls Libxc through a wrapper of our own for LAK and HLE17, and makes some of its PAW files afresh."}, "values": {"band_gap_in_mTASK_in_eV": 6.06, "excess_of_the_least_direct_gap_over_the_band_gap_in_mTASK_in_eV": 0.21}, "structure": {"cell": {"a": 3.833, "c": 17.451}, "sites": [["Cd", "3a", 0, 0, 0], ["Cl", "6c", 0, 0, 0.2511]], "relaxed_in": "r²SCAN+rVV10", "starting_structure": "a measured one from the Crystallography Open Database"}, "notes_on_the_results": {"notes": ["Band gap in mTASK, by VASP, on the structure that r²SCAN+rVV10 gave: 6.06 eV, indirect, from the zone-boundary point k = (0, 0.5, 1) to Γ. The least direct gap is 6.27 eV, at Γ. Here k is in the reciprocal axes of the conventional cell.", "Band gap in r²SCAN+rVV10 itself, by our DFT code in the ground state: 4.11 eV, indirect, from the zone-boundary point k = (0, 0.5, 1) to Γ."]}, "run_times": {"this_calculation": ["VASP, mTASK ground state and band-edge search (3 atoms, 196 k-points): 69 s on 16 vCPUs (AMD EPYC)."]}}